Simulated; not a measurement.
{"formula": "AgMg2InTe4", "space_group": "I-42m", "property": "point defect", "of": {"defect": "Te vacancy"}, "method": {"name": "DD-RSH-CAM supercell at one k-point, with the atoms held where r²SCAN+rVV10 left them after a search in PBEsol, and corrected for its size", "program": "VASP 6.6.1, with our DFT code for the band gap and the permittivities, and pydefect 0.10.1 for the correction", "known_error": "Seven anion vacancies' levels were 0.2 eV from measured ones on average."}, "notes": ["Charges from +2 to −2 were calculated, in a supercell of 48 atoms whose images lie 12.1 Å apart. There, at one mean-value k-point, away from Γ, VASP relaxed 13 defect structures with PBEsol, and then, with r²SCAN+rVV10, the best at each charge that the defect held. A relaxation stops, often at its first step in the second functional, once it is predicted to gain under 4 meV more in the first or 8 meV in the second, and that gain is counted. One that runs out of steps may have up to 50 meV left. The size correction (after Kumagai and Oba) uses a static permittivity of 8.8 to 9.1 by axis.", "Only the nearest neighbours are listed, so longer bonds may be left out.", "The remaining notes are on the crystal's structure and ground state.", "r²SCAN+rVV10 puts Cu's and Ag's filled d levels too high, so such a compound's gap is typically 0.6 to 1.1 eV too narrow, and can close.", "With spin–orbit coupling a gap in r²SCAN+rVV10 is usually too narrow, so it needn't be nearer the real one than the gap without."], "caution": "Some of these results are doubtful; see the notes after them.", "values": {"host_band_gap_eV": 2.53, "stable_charges": [2, 0, -1, -2], "transition_levels": [{"charges": "+2/0", "above_valence_band_eV": 1.06, "below_conduction_band_eV": 1.47}, {"charges": "0/-1", "above_valence_band_eV": 2.34, "below_conduction_band_eV": 0.19}, {"charges": "-1/-2", "above_valence_band_eV": 2.44, "below_conduction_band_eV": 0.09}]}, "structure": {"cell": {"a": 6.484, "c": 12.718}, "sites": [["Ag", "2a", 0, 0, 0], ["Mg", "4d", 0, 0.5, 0.25], ["In", "2b", 0, 0, 0.5], ["Te", "8i", 0.2496, 0.2496, 0.1259]], "relaxed_in": "r²SCAN+rVV10", "starting_structure": "a calculated one from the Alexandria database"}, "ground_state": {"method": "r²SCAN+rVV10", "program": "our DFT code", "energy_above_hull_meV_per_atom": 9, "magnetic_order": "none"}, "notes_on_the_results": {"notes": ["VASP then ran DD-RSH-CAM on five of the defect's structures and on the perfect cell, with the atoms held. Those are the states that were stable in r²SCAN or might become so, and the hybrid hasn't tested any other charge. The valence-band top is the perfect cell's highest level, moved by r²SCAN's step from its k-point to the true top, and the gap of 2.5 eV is DD-RSH-CAM's by our DFT code. These values leave out spin–orbit coupling, which narrows the ground state's gap by 0.22 eV. DD-RSH-CAM's share of exact exchange falls from 100% at short range to 15% at long range, which is the inverse of the crystal's electronic permittivity, and is half way between at 0.4 Å.", "As the Fermi level rises through the gap, the defect's charge goes from +2 to 0, then −1, then −2. (+2/0) lies 1.06 eV above the valence-band top and 1.47 eV below the conduction-band bottom. It takes more than one electron at once (negative U), and there the charge +1 lies 0.46 eV higher. (0/−1) lies 2.34 eV above the valence-band top and 0.19 eV below the conduction-band bottom. (−1/−2) lies 2.44 eV above the valence-band top and 0.09 eV below the conduction-band bottom.", "Counting from the valence-band top, the study from r²SCAN+rVV10's energies, in HSE06's gap of 2.1 eV, has (+2/0) at 0.66 eV; (0/−1) at 1.76 eV. That puts (+2/0) 1.40 eV and (0/−1) 0.29 eV below HSE06's conduction-band bottom.", "At a charge of +2, its 2 nearest Mg (at first 2.78 Å away) move about 0.75 Å outwards, its nearest Ag (at first 2.79 Å away) moves about 0.7 Å outwards, and its nearest In (at first 2.80 Å away) moves about 0.75 Å outwards. At a charge of 0, its 2 nearest Mg (at first 2.78 Å away) move by under 0.05 Å on average, its nearest Ag (at first 2.79 Å away) moves about 0.65 Å outwards, and its nearest In (at first 2.80 Å away) moves about 0.9 Å inwards. At a charge of −1, with one unpaired electron, one Ag atom nearby moves 1.5 Å towards the site, and then has 1 In at 2.88 Å, 2 Mg at 2.94 Å and 3 Te at 3.29 to 3.33 Å. At a charge of −2, one Ag atom nearby moves 1.2 Å towards the site, and then has 2 Mg at 2.75 to 2.81 Å and 2 Te at 3.04 to 3.17 Å.", "That near the conduction-band bottom, and at so high a charge, (−1/−2) may not lie in the gap at all, given the error of the correction for the cell's size.", "The charge −1 is stable by only 0.05 eV, which is within this method's error, so it may not be stable at all."]}, "run_times": {"this_property": ["Our DFT code, r²SCAN DFPT permittivity and Born charges with their ground state (8 atoms, 75 k-points, 7×7×7 k-mesh for the density and further k-points of its own for the field's response): 47 s on 16 vCPUs (AMD EPYC).", "Our DFT code, RPA@r²SCAN dielectric matrix at one q-point with its ground state (8 atoms, 4 k-points, 1,115 empty bands, 150 eV screening cutoff): 26 s on 16 vCPUs (AMD EPYC).", "Our DFT code, DD-RSH-CAM single point (8 atoms, 32 k-points): 41 s on 16 vCPUs (AMD EPYC).", "Our DFT code, DD-RSH-CAM's screened stand-in single point with band energies (8 atoms, 32 k-points, bands at 1 k-point): 56 s on 16 vCPUs (AMD EPYC).", "Our DFT code, r²SCAN single point, 2 runs (8 atoms): 8 s (32 k-points) and 9 s (147 k-points) on 4 vCPUs.", "Our DFT code, r²SCAN single point with band energies, 3 runs (8 atoms): from 5 s (32 k-points, bands at 3 k-points) to 9 s (32 k-points, bands at 39 k-points) on 4 vCPUs, summing to 22 s.", "Our DFT code, HSE06 single point with band energies (8 atoms, 32 k-points, bands at 1 k-point): 38 s on 16 vCPUs (AMD EPYC).", "Our DFT code, r²SCAN DFPT Γ-point phonons, permittivity and Born charges with their ground state (8 atoms, 75 k-points, 7×7×7 k-mesh for the density and further k-points of its own for the field's response): 67 s on 16 vCPUs (AMD EPYC).", "pydefect, finite-size charge corrections, 18 runs: 2 to 3 s each on 4 vCPUs, summing to 42 s.", "Its runs, timed or not, include those on the perfect crystal, and the semilocal search for the defect's structures."]}}